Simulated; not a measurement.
{"step": "HMe-amd* → Me-amd* + H*", "abbreviations": {"HMe-amd": "N,N'-dimethylacetamidine, C4H10N2", "Me-amd": "N,N'-dimethylacetamidinate, C4H9N2"}, "face": "Ni(111)", "about": "Part of a network of reactions for the thermal atomic layer deposition of Ni on itself. The slab was cut from the crystal at rev-vdW-DF2's lattice (a = 3.497 Å), and is 6.1 Å thick, with its lowest 50% of atoms held. It's a magnet in rev-vdW-DF2, with up to 0.7 μB on an atom, and the learned potentials that proposed its structures take no spin. In rev-vdW-DF2's tests of this slab with Cl, CO and an adatom, a finer k-mesh than the energies' moved an energy of adsorption by up to 0.01 eV (0.8%), a wider cell (where the site was the same) by 0.007 eV (0.4%), and more held layers by 0.01 eV (0.6%), where the percentages are of those energies' mean size. r²SCAN+rVV10 makes the clean slab a stronger magnet than rev-vdW-DF2 does (0.81 μB an atom against 0.65), and can stand apart on it: counted from CH₄ and H₂, it puts a C atom 0.48 eV higher, against at most 0.13 on the pure metals without spin.", "method": "Plane-wave PAW DFT in our DFT code. rev-vdW-DF2 made the structures and vibrations, from starts that learned potentials proposed, and r²SCAN+rVV10, optB88-vdW and RPBE are single points on those structures. optB88-vdW is close kin to rev-vdW-DF2, so their agreement shows little, and RPBE has no dispersion, so it binds large fragments too weakly. A star marks what is adsorbed. Each fragment is alone in its cell on a clean face, where a film that grows is crowded and rough. Energies are electronic, with no zero-point energy unless they say so. The slab is Ni64, with its lowest 32 atoms held, in a cell of 0.85 nm² by 25 Å, with a dipole correction. Its k-mesh is 2×2 shifted for structures and 3×3 shifted for energies, which are extrapolated from a Gaussian smearing of 0.2 eV. Each energy had a search for lower electronic states. rev-vdW-DF2's also tested for a magnet, and the other methods have spin only where it found one. Wavenumbers are with the slab held still, so by the reduced mass the stretch of a bond to one of its atoms is too low, by up to about half where that atom is much the lighter. Reactants and products are each at their lowest found, and apart, from runs that aren't among those timed here. Free molecules and solids were relaxed in rev-vdW-DF2 too, in cells and meshes of their own, and each method has one cutoff for them and the slab. Atoms count as bonded within 1.22 times the sum of their covalent radii plus 0.1 Å, and hollows of different stacking aren't told apart.", "search": "The learned potential PET-MAD began 18 scans and 40 guesses with the bonds half made, and refined the lowest, which it also tried at 24 other places. Another learned potential climbed from 32 copies of the lowest tops. DFT tried 3 of the lowest paths, and a lower one may exist. Moves between sites and conformers are taken to be faster than the step. One calculator jumped between all these structures, which is the likely cause of any warning on its trajectory's energy.", "known_errors": ["Against 15 barriers of small molecules on Ru, Rh, Ir and NiAl, derived from measurements (three are those of functionals that match molecular beams, one of them RPBE), the mean absolute error was 0.41 eV (46% of the mean size) in rev-vdW-DF2, 0.50 (55%) in r²SCAN+rVV10, 0.35 (39%) in optB88-vdW and 0.16 (18%) in RPBE. On average rev-vdW-DF2 put the 7 from the gas 0.56 eV (77%) too low, the 5 splittings on the surface 0.29 eV (31%) too low and the 3 recombinations 0.28 eV (22%) too high. In rev-vdW-DF2, 29 differences between them of over 0.2 eV (0.87 on average) were 58% off, and 86% had the right sign. So rev-vdW-DF2 missed our pass mark (0.2 eV and 25%, with differences under 50% off and 85% right in sign). RPBE met it. Trends between faces are barely tested. No measured case had a halogen, a precursor or a large ligand, or was on Mo or a silicide.", "A random 162 steps were searched again on PET-MAD alone, about three times as hard and from another seed. In rev-vdW-DF2 its top was over 0.1 eV lower (about 14% of a typical barrier) in 24, and that much higher in 11. Only 10 of the lower ones were converged saddles that lead to the products, and those were at most 0.5 eV lower.", "As a test of the program alone, VASP made r²SCAN+rVV10 single points on the same structures for 1099 steps of smaller fragments without spin. Its barriers differed from our DFT code's by a mean 0.004 eV (0.6% of their mean size), and by at most 0.03."], "outcome": "The top is a saddle that was converged on DFT's forces, with a negative curvature along its mode. DFT relaxations from its two sides gave the structures before and after it. Those could stop at 0.05 eV/Å, so either may be a shelf and no true minimum.", "top_above_the_reactants_eV": {"rev-vdW-DF2": 0.58, "r²SCAN+rVV10": 0.62, "optB88-vdW": 0.58, "RPBE": 0.27, "range": "0.35 eV, 68% of their mean size (0.04 eV without RPBE)"}, "top_above_the_free_molecule_eV": {"rev-vdW-DF2": -1.04, "r²SCAN+rVV10": -1.26, "optB88-vdW": -1.06, "RPBE": 0.46, "range": "1.72 eV, 180% of their mean size (0.22 eV without RPBE)", "signs": "differ, but only by RPBE's"}, "reaction_energy_eV": {"rev-vdW-DF2": -0.28, "r²SCAN+rVV10": -0.46, "optB88-vdW": -0.29, "RPBE": -0.46, "range": "0.18 eV, 48% of their mean size (0.18 eV without RPBE)", "signs": "agree"}, "rates": {"about": "By transition-state theory, at kT/h over the highest in free energy of the top and the two sides, with no tunnelling, diffusion or count of equivalent paths. Where two fragments meet, a constant is per site, and is to be multiplied by both coverages. The adsorbate's atoms vibrate harmonically on a rigid slab, with imaginary modes and those under 50 cm⁻¹ raised to that, which understates the entropy of what is loosely bound.", "°C": [200, 300, 400], "forward": {"rev-vdW-DF2_zero_point_change_to_the_top_eV": -0.19, "rev-vdW-DF2_prefactor_over_the_top_at_300_°C_per_s": "1.3e+14", "log10_rate_constant_per_s": {"rev-vdW-DF2": [9.8, 10.7, 11.3], "r²SCAN+rVV10": [9.5, 10.4, 11.0], "optB88-vdW": [9.9, 10.7, 11.3], "RPBE": [13.0, 13.1, 13.1], "range": [3.5, 2.7, 2.1], "range_without_RPBE": [0.4, 0.3, 0.3]}}, "backward": {"rev-vdW-DF2_zero_point_change_to_the_top_eV": -0.05, "rev-vdW-DF2_prefactor_over_the_top_at_300_°C_per_s": "1.3e+13", "log10_rate_constant_per_s": {"rev-vdW-DF2": [4.4, 6.0, 7.1], "r²SCAN+rVV10": [2.2, 4.2, 5.5], "optB88-vdW": [4.3, 5.9, 7.0], "RPBE": [5.6, 6.8, 7.6], "range": [3.4, 2.6, 2.1], "range_without_RPBE": [2.2, 1.8, 1.6]}}, "from_the_gas": {"about": "Of an ideal gas that is trapped at every collision, and then either leaves or takes this step, on 15 sites a nm².", "collisions_per_site_and_s_at_10_Pa": [8700.0, 7900.0, 7300.0], "log10_chance_per_collision": {"rev-vdW-DF2": [0.0, 0.0, 0.0], "r²SCAN+rVV10": [0.0, 0.0, 0.0], "optB88-vdW": [0.0, 0.0, 0.0], "RPBE": [-9.4, -8.9, -8.5], "range": [9.4, 8.9, 8.5], "range_without_RPBE": [0.0, 0.0, 0.0]}}}, "in_rev-vdW-DF2": {"apart": {"HMe-amd*": "N to 2 Ni; C to 1 Ni; N to 1 Ni", "Me-amd*": "N to 1 Ni; N to 2 Ni", "H*": "H to 3 Ni"}, "along_the_path": {"before": {"eV_against_the_top_on_the_structures_mesh": -0.37, "parting_N11–H12_Å": 1.05, "bonded": "N to 1 Ni (×2)"}, "top": {"eV_against_the_top_on_the_structures_mesh": 0.0, "parting_N11–H12_Å": 1.42, "bonded": "N to 1 Ni (×2); H to 2 Ni"}, "after": {"eV_against_the_top_on_the_structures_mesh": -0.84, "parting_N11–H12_Å": 2.9, "bonded": "N to 1 Ni; N to 2 Ni; H to 3 Ni"}}, "at_the_top": {"bonds_to_the_slab_Å": {"N5–Ni(s)": [1.92], "N11–Ni(s)": [2.01], "H12–Ni(s)": [1.74, 1.82]}, "own_bonds_Å": {"C1–N5": 1.47, "N5–C6": 1.32, "C6–C7": 1.51, "C6–N11": 1.36, "N11–C13": 1.46}, "bader_charge_e": -0.23, "bader_charges_e": {"C1": 0.32, "N5": -1.09, "C6": 1.01, "C7": 0.02, "N11": -1.05, "C13": 0.32}, "work_function_eV": {"clean": 5.33, "with_it": 3.64}, "d_band_centre_of_the_bonded_atoms_when_clean_eV": -1.46, "moment_of_the_cell_μB": {"clean": 41.45, "with_it": 40.84}, "largest_move_of_a_slab_atom_Å": 0.17, "wavenumbers_cm-1": "1107i 56 77 90 101 119 167 200 217 238 245 312 353 424 513 552 596 749 803 946 1001 1024 1040 1072 1093 1099 1126 1154 1341 1355 1374 1403 1406 1421 1423 1428 1437 1459 1520 2881 2884 2932 2943 2945 2969 2974 3026 3065", "structure_Å": "C1 0.00 0.00 2.83; H2 -0.54 -0.32 3.74; H3 1.02 0.34 3.10; H4 0.11 -0.89 2.20; N5 -0.74 1.02 2.09; C6 -1.30 2.01 2.76; C7 -1.08 2.18 4.25; H8 -0.14 1.71 4.56; H9 -1.04 3.24 4.51; H10 -1.90 1.72 4.82; N11 -2.09 2.90 2.12; H12 -3.00 2.26 1.23; C13 -2.78 3.94 2.88; H14 -3.26 3.54 3.79; H15 -2.10 4.76 3.14; H16 -3.58 4.36 2.24; Ni(s) -0.74 0.92 0.17; Ni(s) -1.97 3.11 0.12; Ni(s) -3.27 0.94 0.01"}}, "notes": ["In RPBE the reactant lies above the free molecule at this structure, so that method's rates here mean little.", "No barrier was sought between the gas and its adsorbed state."], "run_times": ["a search for a fragment's poses with the learned potential PET-MAD (80 atoms): 673 s on 16 vCPUs (AMD EPYC).", "a search for a step's saddles with the learned potential PET-MAD (80 atoms): 1,251 s on 16 vCPUs (AMD EPYC).", "rev-vdW-DF2 search for a saddle and its ends in our DFT code, with the learned potential PET-MAD choosing the steps (80 atoms): 1,395 s on 16 vCPUs (AMD EPYC).", "rev-vdW-DF2 relaxation of a slab in our DFT code (64 atoms): 78 s on 16 vCPUs (AMD EPYC).", "rev-vdW-DF2 single point on a slab in our DFT code, with a search for lower electronic states, 3 runs (64 to 80 atoms): 123 to 248 s each on 16 vCPUs (AMD EPYC).", "r²SCAN+rVV10 single point on a slab in our DFT code, with a search for lower electronic states, 2 runs (64 to 80 atoms): 680 to 859 s each on 16 vCPUs (AMD EPYC).", "optB88-vdW single point on a slab in our DFT code, with a search for lower electronic states, 2 runs (64 to 80 atoms): 304 to 463 s each on 16 vCPUs (AMD EPYC, Intel Xeon).", "RPBE single point on a slab in our DFT code, with a search for lower electronic states, 2 runs (64 to 80 atoms): 187 to 282 s each on 16 vCPUs (Intel Xeon).", "searches for saddles and their ends with a learned potential, and not DFT (80 atoms): 18 s on one shared H100.", "rev-vdW-DF2 force constants of an adsorbate by finite differences in our DFT code, 3 runs (80 atoms): 642 to 868 s each on 16 vCPUs (AMD EPYC, Intel Xeon)."]}